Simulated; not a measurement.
{"formula": "In4S3", "space_group": "Pnnm", "property": "lattice thermal conductivity", "of": {"temperature_K": 600}, "method": {"name": "the phonons' Boltzmann equation with three-phonon, four-phonon and isotope scattering, and wave-like tunnelling between branches, on forces from r²SCAN+rVV10", "program": "The DFT code, phono3py 4.13 and FourPhonon 1.3, with our own scripts for the force constants", "known_error": "In our tests near 300 K, some in PBEsol, crystals that were too anharmonic for this method or had imaginary modes came out at 0.3 to 4 times the measured value."}, "notes": ["An element's sites are numbered in the order in which the structure lists them.", "Wavevectors q are in the reciprocal axes of the conventional cell."], "caution": "Some of these results are doubtful; see the notes after them.", "values": {"conductivity_W_per_m_K": null}, "structure": {"cell": {"a": 12.132, "b": 14.986, "c": 3.9}, "sites": [["In", "4g", 0.0274, 0.1889, 0], ["In", "4g", 0.106, 0.4242, 0], ["In", "4g", 0.1412, 0.0288, 0], ["In", "4g", 0.1618, 0.7062, 0], ["S", "4g", 0.3394, 0.095, 0], ["S", "4g", 0.3368, 0.4242, 0], ["S", "4g", 0.3573, 0.766, 0]], "relaxed_in": "r²SCAN+rVV10", "starting_structure": "a guess, made by putting other elements into another crystal's structure, and relaxing or resizing it with learned potentials"}, "ground_state": {"method": "r²SCAN+rVV10", "program": "dft", "energy_above_hull_meV_per_atom": 21, "magnetic_order": "none"}, "notes_on_the_results": {"notes": ["The conductivity isn't settled, since in displacements as large as thermal motion's at 600 K the cubic forces are 31.2% of the harmonic ones, and we trust force constants of the lattice at rest only up to 30%. The fitted force constants give no imaginary phonon.", "Its phonons' widths are on average 10.3% of their frequencies, where we trust this perturbation theory only up to 8%. Without four-phonon scattering, whose calculated rates are unsure once they are so high, the mean width would be 6.2%. The solution itself came to 0.48 W/(m K), as a mean over directions. That and the figures below may be far off, and count as no values. In our tests, crystals that were too anharmonic mostly came out at 0.4 to 0.9 times their measured conductivities, but CuI at 4 times. The force constants were fitted to the forces in 50 randomly displaced supercells, with Born charges found by perturbation theory with r²SCAN.", "By direction, the solution came to 0.39 W/(m K) along a, 0.38 along b and 0.66 along c.", "The heat capacity is 1.61 MJ/(m³ K). In displacements as large as classical thermal motion's, the cubic forces are 31% of the harmonic ones. The strongest bonds set that figure, which says little of a loosely held atom. Over all the modes, most of which carry little heat, the phonons' widths are on average 10.3% of their frequencies, and would be 6.2% without four-phonon scattering. Four-phonon collisions make 29% of the scattering of those that carry the heat.", "Half of the heat is carried by phonons below 24 cm⁻¹, and nine tenths below 96, in a spectrum that reaches 310 and whose widest gap runs from 136 to 154. Half is carried by free paths of over 6.3 nm, in modes that hold 0.40% of the heat capacity. Half is carried by phonons that are faster than 1.5 km/s, and half by those that live longer than 4.7 ps. These medians follow whichever modes still carry the heat, so more scattering can raise them.", "By frequency, in steps of 20 cm⁻¹ from zero, the shares of the heat are 38, 23, 11, 13, 5, 3, 0, 0, 0 and 1%, with 5% above 200. By branch, counted from the lowest at each wavevector, the first 6 carry 24, 18, 15, 1, 1 and 1%, and the other 78 together 40%.", "These are the 8 modes with the largest shares of the heat on this mesh of 195 wavevectors, each with its number of equivalent wavevectors, its frequency, speed and lifetime, and their joint share: branch 1 at q = (0, 0, 1/13), ×2, 12 cm⁻¹, 1.8 km/s, 48 ps, 6.2%; branch 3 at q = (0, 0, 1/13), ×2, 24 cm⁻¹, 3.4 km/s, 12 ps, 5.6%; branch 3 at q = (1/5, 0, 0), ×2, 19 cm⁻¹, 3.1 km/s, 13 ps, 3.8%; branch 1 at q = (1/5, 0, 0), ×2, 10 cm⁻¹, 1.8 km/s, 35 ps, 3.3%; branch 2 at q = (1/5, 0, 1/13), ×4, 17 cm⁻¹, 1.8 km/s, 16 ps, 3.2%; branch 1 at q = (1/5, 1/3, 1/13), ×8, 18 cm⁻¹, 1.5 km/s, 11 ps, 2.9%; branch 2 at q = (0, 1/3, 1/13), ×4, 18 cm⁻¹, 1.6 km/s, 15 ps, 2.8%; branch 2 at q = (1/5, 1/3, 1/13), ×8, 22 cm⁻¹, 1.7 km/s, 7.1 ps, 2.6%. The modes nearest Γ also stand for the longer waves that the mesh misses, so their shares, and those of the lowest frequencies, depend on the mesh. The four-phonon rates are sampled at random, so the lifetime and share of a mode that is scattered mostly that way can be far off.", "It would be 30% higher without four-phonon scattering, the same with one isotope of each element, and the same by relaxation times, which treat every collision as resisting the flow. Tunnelling between modes gives 40% of it, or 0.19 W/(m K), which is left out of the shares of the heat above. Our own correction for the longest sound waves, which phono3py's mesh samples poorly, gives 11% of the conductivity. In grains of 100 nm, whose walls scatter every phonon, it is 0.43 W/(m K), or 90% as much. That includes 0.19 W/(m K) of tunnelling, which was calculated again with the walls' scattering added to the modes' widths. Of the heat in those grains, tunnelling aside, half is carried below 31 cm⁻¹ and nine tenths below 102, and the lowest three branches carry 49%. With tunnelling, the conductivity within such a grain is 0.35 W/(m K) along a, 0.35 along b and 0.59 along c. Tunnelling isn't calculated again for the mean values without four-phonon scattering and with one isotope of each element, but is held at 0.19 W/(m K).", "By the fitted force constants, the lowest optical mode at Γ is 27 cm⁻¹, moving the atoms mostly along c, with 98% of its kinetic energy on In (87% on In2); and the lowest mode of the waves that double the cell, at q = (0, 1/2, 0), is 21 cm⁻¹, moving the atoms mostly along a, with 84% of its kinetic energy on In (25% on In1 and 25% on In4) and 16% on S. Under 40 cm⁻¹ the fit can be off by tens of cm⁻¹, and can hide a weak instability. A mode can be low because its atoms are heavy, so these shares needn't show which atom is held most loosely.", "At 600 K its phonons are strongly damped. Heat then also shifts their frequencies, which is left out, and can change the value by a third or more.", "A separate calculation of its harmonic spectrum, by frozen waves, found no imaginary mode at its own wavevectors.", "The remaining notes are on the crystal's structure and ground state.", "At its size, the gap in r²SCAN+rVV10 is typically 20 to 40% too narrow, by our tests, and can be under half the real one."]}, "run_times": {"this_property": ["Drawing of randomly displaced supercells: 2 s on 4 vCPUs (AMD EPYC).", "r²SCAN+rVV10 single point, 54 runs: from 14 s (84 atoms, 5 k-points) to 1.8 min (140 atoms, 2×2×2 k-mesh) on 16 vCPUs, summing to 32 min.", "r²SCAN DFPT permittivity and Born charges with their ground state (28 atoms, 56 k-points, 260-point k-mesh for the density and further k-points of its own for the field's response): 6.4 min on 16 vCPUs (AMD EPYC).", "phono3py and FourPhonon, phonon Boltzmann transport with three-phonon scattering and randomly sampled four-phonon processes, after a fit of force constants to given forces (28 atoms, 195 three-phonon q-points): 8.1 min on 16 vCPUs (AMD EPYC).", "Together these used 12 vCPU-hours."]}}